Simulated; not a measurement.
{"formula": "Ba4CePu3O12", "space_group": "Im-3m", "property": "magnetic ground state among collinear orders", "method": {"name": "r²SCAN", "program": "dft", "known_error": "On compounds of Ce, Yb and the actinides in our tests, it told rightly whether a magnet has a net moment or is an antiferromagnet in 29 of 41, and gave moments to 30 of 43 that have no magnetic order."}, "notes": ["The moments are spins alone, and a site's is that within a sphere whose radius is about 0.4 of its atom's shortest bond.", "A label such as O2 counts that element's sites, in the structure's order.", "The values with spin–orbit coupling rest on a further run, with no atom moved and the spins started along c. All the others leave it out. A small change in an actinide's spin doesn't show that the coupling matters little.", "A partly filled 5f shell has several states in r²SCAN, and a calculation can end in one that is up to 0.1 eV per atom above the lowest, with another gap and another ranking of the magnetic orders.", "The moments on plutonium are the spins alone, without the orbital moment, which opposes the spin and is usually as large or larger. The real moments on plutonium, and their order, may be quite different, or they may vanish.", "The fillings of the 5f orbitals in these states weren't compared, so some of the difference between them may not be a coupling of the spins.", "r²SCAN puts the filled 5f levels of plutonium too high and the empty ones too low, so the real gap may be much wider than r²SCAN's, as it was by 1.5 to 2 eV in our tests of three dioxides.", "The ground state's band edges weren't searched for again with spin–orbit coupling, so its gap with that may be too wide. The ground state's two gaps alone don't show whether spin–orbit coupling has inverted the bands.", "With spin–orbit coupling a gap in r²SCAN is usually too narrow, unless the bands are inverted, so it needn't be nearer the real one than the gap without."], "caution": "Some of these results are doubtful; see the notes after them.", "structure": {"cell": {"a": 8.809}, "sites": [["Ba", "8c", 0.25, 0.25, 0.25], ["Ce", "2a", 0, 0, 0], ["Pu", "6b", 0, 0.5, 0.5], ["O", "12d", 0.25, 0, 0.5], ["O", "12e", 0.2522, 0, 0]], "relaxed_in": "r²SCAN", "starting_structure": "a calculated one from the Alexandria database"}, "values": {"magnetic_order": "antiferromagnetic", "kind_of_order_is_decided_in_this_method": true, "net_moment_μB_per_formula_unit": 0.0, "site_moments_μB": {"Pu": [3.57, -3.57], "O2": [0.04, -0.04]}, "with_spin_orbit": {"sizes_of_spin_moments_μB": {"Pu": 3.39}}, "without_it_on_the_same_k_points": {"sizes_of_spin_moments_μB": {"Pu": 3.57}}, "list_of_orders": [{"order": "the ground state's order (spins opposed in all of the Pu–Pu pairs at 4.40 Å)", "energy_meV_per_magnetic_atom": -24}, {"order": "spins opposed in 2/3 of the Pu–Pu pairs at 4.40 Å", "energy_meV_per_magnetic_atom": -15.1}, {"order": "spins opposed in 1/3 of the Pu–Pu pairs at 4.40 Å", "energy_meV_per_magnetic_atom": -7.3}, {"order": "parallel spins", "energy_meV_per_magnetic_atom": 0}]}, "ground_state": {"method": "r²SCAN", "program": "dft", "energy_above_hull_meV_per_atom": 46}, "notes_on_the_results": {"notes": ["By their coarse meshes of k-points, the list's energies can be several meV off.", "Spins are opposed in all of the Pu–Pu pairs at 4.40 Å and in none at 6.23 Å. The spins form alternating (111) layers, 2.5 Å apart. The pairs that O bridges at over 140° are Pu–O–Pu at 4.40 Å (180°), all opposed.", "This is the lowest state found from four collinear starts. The list's distances and energies, per Pu, are from rougher runs with fewer k-points, on the structure relaxed from parallel spins. With the full k-points, and relaxed only where that promised a gain, this state lies 24 meV per Pu below parallel spins. Relaxing this order promised next to no gain, so its structure is the one to which the parallel start relaxed."]}}